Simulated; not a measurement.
{"formula": "Zr2CoCuSn2", "space_group": "P3m1", "property": "band gap", "method": {"name": "HSE06, without phonons or spin–orbit coupling", "program": "dft", "known_error": "In our tests HSE06 closed several narrow gaps, of up to 0.3 eV, and an optical one of 0.75 eV. A zero can also be false where the real crystal has a lower symmetry."}, "caution": "Some of these results are doubtful; see the notes after them.", "values": {"band_gap_eV": 0.0, "sizes_of_the_largest_moments_within_atomic_spheres_μB": {"Co": 1.68}}, "structure": {"cell": {"a": 4.346, "c": 6.851}, "sites": [["Zr", "1a", 0, 0, 0], ["Zr", "1a", 0, 0, 0.481], ["Co", "1b", "1/3", "2/3", 0.1387], ["Cu", "1c", "2/3", "1/3", 0.6469], ["Sn", "1b", "1/3", "2/3", 0.7521], ["Sn", "1c", "2/3", "1/3", 0.2431]], "relaxed_in": "r²SCAN", "starting_structure": "a calculated one from the Materials Project"}, "ground_state": {"method": "r²SCAN", "program": "dft", "energy_above_hull_meV_per_atom": 0, "band_gap_eV": 0.0, "band_gap_with_spin_orbit_eV": 0.0, "magnetic_order": "antiferromagnetic"}, "notes_on_the_results": {"notes": ["The valence and conduction bands overlap, by at least 0.11 eV.", "The moments change markedly in HSE06: one on Co is 1.68 μB, against 0.75 μB in r²SCAN.", "In a metal a hybrid usually overstates the moments of d electrons, so the larger moment needn't be the right one.", "The remaining notes are on the crystal's structure and ground state.", "Only some starts reach its moments, and DFT often gives such a metal moments that the real one lacks, so this one's may not be real."]}, "run_times": {"this_property": ["HSE06 single point with band energies (12 atoms, 72 k-points, bands at 5 k-points, spin-polarised): 42 min on 16 vCPUs (Intel Xeon).", "HSE06 single point (12 atoms, 72 k-points, spin-polarised): 5.1 min on 16 vCPUs (AMD EPYC 9R45).", "Together these used 13 vCPU-hours."]}}